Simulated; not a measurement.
{"formula": "Ag3(PO4)2", "space_group": "P1", "property": "magnetic ground state among collinear orders", "method": {"name": "r²SCAN", "program": "dft", "known_error": "On insulators without a U in our tests, it told rightly whether a magnet has a net moment or is an antiferromagnet in 124 of 135, missed measured ordered moments by 0.4 μB on average, and gave an order to 9 of 22 that really have none. Its competing phases and elements may have used any of our builds. Put on one zero, their energies agreed within 0.13 meV per atom in nine of ten, but about one magnetic run in fifty ended in another state."}, "notes": ["The moments are spins alone, and a site's is that within a sphere whose radius is about 0.4 of its atom's shortest bond.", "A label such as Ag2 counts that element's sites, in the structure's order."], "caution": "Some of these results are doubtful; see the notes after them.", "structure": {"cell": {"a": 5.703, "b": 5.78, "c": 5.816, "alpha": 85.1, "beta": 83.94, "gamma": 84.74}, "sites": [["Ag", "1a", 0, 0, 0], ["Ag", "1a", 0.2454, 0.4762, 0.2244], ["Ag", "1a", 0.5534, 0.7105, 0.6893], ["P", "1a", 0.0397, 0.5059, 0.7184], ["P", "1a", 0.4972, 0.9719, 0.1852], ["O", "1a", 0.1399, 0.3511, 0.9226], ["O", "1a", 0.2566, 0.5985, 0.5587], ["O", "1a", 0.3047, 0.1059, 0.3354], ["O", "1a", 0.3547, 0.8181, 0.0328], ["O", "1a", 0.6415, 0.1354, 0.0147], ["O", "1a", 0.6655, 0.8057, 0.3203], ["O", "1a", 0.8876, 0.7202, 0.818], ["O", "1a", 0.8943, 0.3818, 0.5773]], "relaxed_in": "r²SCAN", "starting_structure": "a calculated one from the Materials Project"}, "values": {"magnetic_order": "antiferromagnetic", "kind_of_order_is_decided_in_this_method": true, "net_moment_μB_per_formula_unit": 0.0, "site_moments_μB": {"Ag2": [0.35, -0.35], "Ag1": [0.34, -0.34], "Ag3": [0.3, -0.3], "O4": [0.08, -0.08], "O6": [0.04, -0.04], "O3": [0.06, -0.06], "O5": [0.12, -0.12]}, "list_of_orders": [{"order": "the ground state's order (spins opposed in 2/3 of the Ag–Ag pairs at 3.63 Å, all at 3.81 Å and 2/3 at 4.93 Å)", "energy_meV_per_magnetic_atom": -21}, {"order": "spins opposed in none of the Ag–Ag pairs at 3.63 Å, all at 3.81 Å and none at 4.93 Å", "energy_meV_per_magnetic_atom": -14.9}, {"order": "spins opposed in 2/3 of the Ag–Ag pairs at 3.63 Å, 2/3 at 3.81 Å and none at 4.93 Å", "energy_meV_per_magnetic_atom": -7.7}, {"order": "spins opposed in 2/3 of the Ag–Ag pairs at 3.63 Å, 2/3 at 3.81 Å and 2/3 at 4.93 Å", "energy_meV_per_magnetic_atom": -6.8}, {"order": "parallel spins (0.1 μB on Ag)", "energy_meV_per_magnetic_atom": 0}]}, "ground_state": {"method": "r²SCAN", "program": "dft", "energy_above_hull_meV_per_atom": 92}, "notes_on_the_results": {"notes": ["By their coarse meshes of k-points, the list's energies can be several meV off.", "The crystal's relaxation began in space group R3 with 13 atoms in the primitive cell, and didn't keep that symmetry.", "Another structure of this formula, one built by analogy with a form of Cr₃P₂O₈, in space group P2_1/c, lies 70 meV per atom below the crystal.", "Spins are parallel out to 3.43 Å, and opposed in all of the Ag1–Ag2 pairs at 3.60 Å and in all of the Ag2–Ag3 pairs at 3.63 Å. The spins form alternating (012) layers, 2.7 Å apart.", "This is the lowest state found from seven collinear starts. The list's distances and energies, per Ag, are from rougher runs with fewer k-points, on the structure relaxed from parallel spins. With the two compared states relaxed and with the full k-points, this state lies 27 meV per Ag below parallel spins. The list leaves out the state without moments, which lies at +2.4.", "Without a U, the gap in r²SCAN of a compound with moments on an open d shell can be several times too narrow."]}}